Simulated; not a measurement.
{"material": "amorphous SiO₂/largely crystalline HfO₂ with an oxide layer of 75% Al and 25% Sc", "family": "dipole layers between amorphous silica and largely crystalline hafnia", "design": {"dopant": "Sc", "codopant": "Al", "share": 75}, "added_cations_1e14_per_cm2": {"Al": 5.44, "Sc": 1.81}, "method": "Learned potentials made this structure. NEP89 quenched the two films, and PET-MAD relaxed them, and then, with every mass set to 25 u, melted the middle of the stack at 5000 K, held it at 3200 K for 4.5 ps, cooled it to 1400 K in 9 ps and then to 100 K, and relaxed it. r²SCAN at 500 eV (PAW, Γ point, dipole correction) then relaxed it for up to 12 steps, towards 0.12 eV/Å. Atoms tagged 0 stayed where the potentials put them, and those tagged 2 moved as one body. The undoped stacks' and crystalline oxides' values were calculated beforehand in the DFT code, with the same PAW files. A threshold shift is the vacuum step of a blank, which is the same stack with a layer of HfO₂, less this stack's.", "check_against_measurements": "This method missed its check: for six elements, differences between mean shifts were 0.32 V off, where 0.25 was allowed and predicting no change gives 0.44. That supports a large change's direction, and not its size. The other quantities are unchecked. Measured with Al alone, in other stacks: +40 mV for each 10¹⁴/cm² (Suarez-Segovia et al., IEEE Electron Device Letters), and +0.12 V for 0.56 nm of its oxide (Zheng et al., IEEE Transactions on Electron Devices, 2022). Measured with Sc alone, in other stacks: −0.05 V for a whole film of its oxide, with fixed charge taken out (Adachi et al., ECS Transactions 11(4), 157, 2007).", "limits": "There is no silicon channel, gate metal or fixed charge, and the layer was put at the interface by hand. The potentials have no explicit long-range electrostatics. PET-MAD's energies favour large dipoles more than r²SCAN's do, so it probably exaggerates differences between layers. The slab's free faces can set its gap. The melt's height is fixed by an assumed volume for each oxide, which the added thickness mostly repeats.", "note": "This is one small glass. Its step scatters from glass to glass by 0.6 to 1.2 V, depending on the layer, so only the mean of many is a prediction. A state's shares are as the DFT code divides it among the atoms, and another division would give other shares.", "zero_of_the_shifts": "The blank only adds HfO₂ to HfO₂, which should shift nothing, yet its vacuum step lies 0.26 ± 0.05 V from that of the stack with no layer, for an unknown cause. So the zero of these shifts is unsure by about that much, and those from the blank were mostly more negative than the measured ones.", "threshold_shift_of_all_cells_V": {"mean": 0.098, "standard_error": 0.076, "cells": 128, "mean_from_the_stack_with_no_layer": 0.363}, "r2SCAN": {"vacuum_step_hafnia_less_silica_eV": 0.37, "slab_gap_eV": 3.735, "highest_filled_state_shares": {"Si": 0.0, "O": 0.96, "Hf": 0.04, "Sc": 0.0, "Al": 0.0}, "lowest_empty_state_shares": {"Si": 0.01, "O": 0.22, "Hf": 0.07, "Sc": 0.7, "Al": 0.0}, "threshold_shift_V": -1.332, "largest_force_left_eV_per_angstrom": 0.085, "dopants": {"Al": {"effective_coordination_number": 4.09, "oxygen_bond_angstrom": 1.781, "share_of_its_oxygens_on_Si": 0.36, "share_of_its_oxygens_on_Hf": 0.64}, "Sc": {"effective_coordination_number": 4.61, "oxygen_bond_angstrom": 2.094, "share_of_its_oxygens_on_Si": 0.5, "share_of_its_oxygens_on_Hf": 0.8}}, "Si_O_Si_bridges": 38, "oxygens_on_one_Si": 19, "O_O_bonds": 0}, "structure_from_the_learned_potentials": {"cell_angstrom": [10.5, 10.5, 29.0], "elements": "Si O Si O O Si Si O Si O O O O Si O Si O O O O Si O Si O O Si Si Si O O O O Si O O Si O O O Si O O O Si O Si O O O O O O O Si Si O O O O O O O Si Si Si O Si O O Si O O Hf Hf Hf Hf Hf O O O Hf Hf O Hf Hf O O O O O O Hf O O O O O O Hf Hf O Hf O O O O O O Hf O O O Hf O Hf O Hf Hf O O O O O Hf O Hf O O O O O Hf Hf O Hf Hf O O O O O O O O Sc Al O O Al O Sc O O O O Al O Al O O Al Al O O", "tags": "11110010100100000000010111100001010100101010001010110011000111111111001122212222211122112112121211111212111212122212112122121212122112212111212211111111111111111111", "positions_angstrom": [[7.384, 4.856, 9.361], [6.37, 4.217, 10.464], [6.969, 2.956, 16.61], [0.185, 2.054, 13.973], [0.617, 8.298, 5.971], [5.634, 7.336, 8.652], [5.913, 5.102, 11.783], [6.863, 6.361, 9.101], [9.617, 7.015, 17.683], [8.092, 10.269, 8.047], [0.619, 5.64, 6.107], [3.293, 7.705, 12.03], [3.835, 1.949, 5.481], [0.667, 4.243, 6.937], [4.625, 6.351, 7.826], [8.202, 0.136, 6.453], [4.425, 3.103, 7.722], [7.179, 9.641, 5.641], [0.771, 4.534, 8.535], [8.822, 2.155, 8.682], [4.677, 1.736, 8.561], [6.486, 6.598, 11.731], [8.435, 2.931, 7.315], [2.459, 8.642, 9.777], [2.819, 2.467, 12.344], [3.417, 7.474, 10.463], [3.744, 1.326, 11.601], [1.352, 7.004, 6.567], [7.817, 1.752, 6.33], [5.42, 7.312, 5.479], [9.778, 3.491, 6.615], [10.291, 8.683, 10.066], [3.579, 0.453, 6.124], [7.813, 1.181, 13.129], [2.006, 3.444, 6.504], [2.513, 8.975, 12.722], [9.753, 10.49, 5.973], [1.272, 7.04, 8.2], [4.878, 7.863, 9.948], [5.799, 8.831, 6.046], [5.327, 1.306, 12.035], [2.869, 7.014, 6.018], [3.009, 10.375, 12.024], [7.788, 0.97, 9.096], [6.238, 1.427, 8.885], [0.658, 9.84, 6.469], [8.789, 4.921, 10.157], [2.009, 0.063, 5.914], [0.455, 6.082, 10.653], [0.725, 9.852, 8.078], [7.667, 0.506, 10.636], [6.404, 9.498, 12.452], [3.978, 0.544, 7.702], [3.627, 3.347, 6.327], [10.147, 9.166, 11.621], [10.161, 0.227, 11.865], [5.976, 8.555, 7.639], [4.214, 4.76, 5.728], [7.401, 4.099, 7.838], [0.906, 8.552, 12.494], [9.703, 7.498, 16.113], [3.827, 1.656, 9.978], [9.865, 5.051, 11.404], [1.37, 5.734, 9.424], [6.787, 0.526, 12.072], [4.304, 5.043, 11.818], [1.036, 8.672, 9.102], [9.496, 5.778, 12.797], [4.566, 9.791, 5.563], [4.319, 6.324, 6.223], [0.085, 3.635, 11.598], [2.879, 6.044, 9.851], [6.962, 4.412, 21.989], [9.549, 2.659, 23.087], [4.299, 9.661, 23.08], [9.864, 9.721, 16.357], [9.551, 9.658, 23.085], [8.402, 0.912, 23.513], [5.553, 6.16, 21.504], [2.831, 6.161, 21.7], [1.715, 4.412, 21.991], [6.355, 6.207, 18.949], [1.573, 0.906, 19.751], [5.872, 2.597, 19.381], [9.548, 6.157, 23.087], [5.593, 4.414, 23.464], [5.622, 3.517, 17.404], [1.634, 4.614, 19.884], [0.342, 7.914, 23.453], [2.875, 4.386, 17.676], [3.939, 2.289, 18.923], [1.715, 7.912, 21.984], [3.941, 0.62, 16.398], [8.401, 4.412, 23.515], [8.525, 5.987, 18.339], [0.342, 4.407, 23.461], [6.722, 4.395, 19.831], [9.404, 0.331, 19.028], [6.67, 5.6, 14.903], [3.666, 4.564, 13.628], [1.178, 9.42, 17.477], [6.964, 7.907, 21.985], [9.499, 8.435, 18.509], [2.828, 2.664, 21.703], [6.919, 0.979, 19.928], [1.783, 2.272, 16.921], [1.71, 7.914, 19.813], [0.304, 2.654, 21.505], [1.896, 2.806, 18.957], [8.083, 6.158, 21.693], [7.007, 7.92, 19.767], [5.55, 2.67, 21.504], [6.966, 0.912, 21.985], [2.828, 9.662, 21.692], [7.552, 9.727, 19.011], [5.591, 0.913, 23.452], [2.77, 9.476, 16.11], [0.656, 9.612, 19.39], [8.402, 7.904, 23.513], [7.708, 2.49, 18.0], [8.078, 2.663, 21.699], [3.152, 7.915, 23.51], [10.31, 3.206, 18.737], [4.299, 2.663, 23.09], [0.443, 6.168, 18.106], [1.713, 0.911, 21.986], [5.749, 10.066, 18.221], [3.152, 0.91, 23.511], [7.874, 9.758, 16.927], [0.301, 9.663, 21.5], [5.593, 7.912, 23.456], [5.952, 10.297, 16.345], [3.817, 2.709, 16.706], [3.151, 4.415, 23.521], [4.3, 6.162, 23.089], [2.553, 6.228, 18.597], [5.551, 9.657, 21.497], [1.215, 0.04, 15.359], [6.113, 6.447, 16.876], [4.432, 6.376, 19.04], [0.308, 6.157, 21.506], [4.616, 5.988, 14.828], [0.342, 0.907, 23.459], [8.075, 9.659, 21.703], [9.58, 7.42, 13.92], [9.333, 1.874, 18.19], [6.308, 4.518, 13.271], [4.132, 3.155, 14.884], [0.731, 1.678, 15.64], [1.759, 4.49, 13.725], [10.08, 5.033, 19.563], [2.741, 8.778, 14.274], [4.879, 8.749, 15.746], [9.76, 1.328, 16.554], [7.556, 7.232, 14.165], [4.572, 7.097, 16.223], [6.491, 1.661, 15.81], [9.472, 0.75, 13.396], [9.432, 9.71, 14.432], [7.67, 4.145, 15.804], [1.167, 3.089, 12.835], [7.152, 7.964, 12.514], [8.875, 8.321, 12.163], [2.99, 7.418, 16.945]]}, "structure_after_r2SCAN": {"cell_angstrom": [10.5, 10.5, 29.0], "elements": "Si O Si O O Si Si O Si O O O O Si O Si O O O O Si O Si O O Si Si Si O O O O Si O O Si O O O Si O O O Si O Si O O O O O O O Si Si O O O O O O O Si Si Si O Si O O Si O O Hf Hf Hf Hf Hf O O O Hf Hf O Hf Hf O O O O O O Hf O O O O O O Hf Hf O Hf O O O O O O Hf O O O Hf O Hf O Hf Hf O O O O O Hf O Hf O O O O O Hf Hf O Hf Hf O O O O O O O O Sc Al O O Al O Sc O O O O Al O Al O O Al Al O O", "tags": "11110010100100000000010111100001010100101010001010110011000111111111001122212222211122112112121211111212111212122212112122121212122112212111212211111111111111111111", "positions_angstrom": [[7.379, 4.848, 9.372], [6.334, 4.212, 10.44], [7.175, 2.741, 16.47], [0.341, 1.91, 13.943], [0.617, 8.298, 5.971], [5.634, 7.336, 8.652], [5.902, 5.068, 11.792], [6.863, 6.361, 9.101], [9.847, 6.81, 17.636], [8.092, 10.269, 8.047], [0.619, 5.64, 6.107], [3.279, 7.634, 11.961], [3.835, 1.949, 5.481], [0.667, 4.243, 6.937], [4.625, 6.351, 7.826], [8.202, 0.136, 6.453], [4.425, 3.103, 7.722], [7.179, 9.641, 5.641], [0.771, 4.534, 8.535], [8.822, 2.155, 8.682], [4.677, 1.736, 8.561], [6.508, 6.554, 11.734], [8.435, 2.931, 7.315], [2.535, 8.643, 9.68], [2.867, 2.383, 12.311], [3.434, 7.456, 10.408], [3.806, 1.273, 11.583], [1.352, 7.004, 6.567], [7.817, 1.752, 6.33], [5.42, 7.312, 5.479], [9.778, 3.491, 6.615], [10.387, 8.62, 10.098], [3.579, 0.453, 6.124], [7.907, 1.121, 13.107], [2.006, 3.444, 6.504], [2.618, 8.936, 12.698], [9.753, 10.49, 5.973], [1.272, 7.04, 8.2], [4.906, 7.865, 9.953], [5.799, 8.831, 6.046], [5.39, 1.23, 12.009], [2.869, 7.014, 6.018], [3.08, 10.309, 11.944], [7.788, 0.97, 9.096], [6.238, 1.427, 8.885], [0.658, 9.84, 6.469], [8.79, 4.866, 10.172], [2.009, 0.063, 5.914], [0.468, 6.03, 10.669], [0.725, 9.852, 8.078], [7.694, 0.464, 10.616], [6.498, 9.437, 12.468], [3.978, 0.544, 7.702], [3.627, 3.347, 6.327], [10.226, 9.097, 11.656], [10.202, 0.158, 11.851], [5.976, 8.555, 7.639], [4.214, 4.76, 5.728], [7.401, 4.099, 7.838], [0.994, 8.535, 12.556], [9.89, 7.316, 16.072], [3.854, 1.645, 9.972], [9.893, 4.968, 11.41], [1.375, 5.72, 9.43], [6.858, 0.469, 12.075], [4.294, 5.026, 11.878], [1.08, 8.672, 9.087], [9.534, 5.675, 12.811], [4.566, 9.791, 5.563], [4.319, 6.324, 6.223], [0.158, 3.574, 11.596], [2.896, 6.023, 9.806], [7.254, 4.201, 21.894], [9.842, 2.448, 22.992], [4.591, 9.45, 22.985], [10.057, 9.564, 16.339], [9.844, 9.447, 22.99], [8.695, 0.701, 23.418], [5.845, 5.948, 21.409], [3.123, 5.95, 21.605], [2.008, 4.201, 21.896], [6.686, 5.989, 18.872], [1.836, 0.676, 19.672], [6.132, 2.328, 19.254], [9.841, 5.946, 22.992], [5.885, 4.203, 23.369], [5.832, 3.295, 17.279], [1.882, 4.406, 19.8], [0.635, 7.702, 23.358], [3.103, 4.158, 17.616], [4.179, 2.072, 18.851], [2.008, 7.701, 21.889], [4.143, 0.379, 16.322], [8.693, 4.201, 23.42], [8.783, 5.764, 18.326], [0.634, 4.196, 23.366], [6.934, 4.158, 19.723], [9.675, 0.106, 18.84], [6.838, 5.473, 14.904], [3.782, 4.489, 13.73], [1.385, 9.232, 17.406], [7.257, 7.695, 21.89], [9.746, 8.2, 18.495], [3.121, 2.452, 21.608], [7.329, 0.835, 19.874], [2.006, 2.034, 16.864], [1.993, 7.689, 19.714], [0.596, 2.443, 21.41], [2.154, 2.579, 18.884], [8.375, 5.946, 21.598], [7.23, 7.734, 19.67], [5.842, 2.458, 21.409], [7.258, 0.7, 21.89], [3.12, 9.451, 21.597], [7.792, 9.563, 18.956], [5.884, 0.702, 23.357], [2.986, 9.201, 16.07], [0.915, 9.396, 19.314], [8.695, 7.693, 23.418], [7.935, 2.294, 17.858], [8.37, 2.452, 21.604], [3.444, 7.704, 23.416], [10.547, 2.988, 18.682], [4.591, 2.452, 22.995], [0.669, 5.938, 18.026], [2.005, 0.7, 21.891], [6.019, 10.193, 18.211], [3.444, 0.699, 23.416], [8.048, 9.493, 16.894], [0.593, 9.452, 21.405], [5.885, 7.701, 23.361], [6.139, 10.09, 16.316], [4.042, 2.45, 16.61], [3.444, 4.204, 23.426], [4.593, 5.951, 22.994], [2.729, 6.011, 18.481], [5.844, 9.446, 21.402], [1.396, -0.2, 15.282], [6.586, 6.258, 16.823], [4.739, 6.331, 18.468], [0.6, 5.946, 21.412], [4.788, 5.731, 15.077], [0.635, 0.695, 23.364], [8.367, 9.448, 21.608], [9.65, 7.324, 13.928], [9.558, 1.693, 18.084], [6.323, 4.441, 13.244], [4.2, 2.906, 14.773], [0.97, 1.455, 15.558], [1.869, 4.384, 13.774], [10.342, 4.794, 19.52], [3.1, 8.73, 14.182], [5.058, 8.443, 16.047], [9.967, 1.16, 16.448], [7.64, 7.162, 14.146], [4.803, 6.777, 16.593], [6.674, 1.436, 15.695], [9.558, 0.665, 13.407], [9.534, 9.606, 14.417], [7.854, 3.926, 15.642], [1.26, 3.026, 12.832], [7.228, 7.891, 12.521], [8.957, 8.228, 12.152], [3.007, 7.146, 16.811]]}, "run_times": ["melt and quench of 2 cells with the learned potential PET-MAD, 64 runs (164 atoms): 2,439 to 7,395 s each on 4 vCPUs (AMD EPYC, Intel Xeon).", "r²SCAN relaxation, 128 runs (164 atoms): 96 to 941 s each on 16 vCPUs (AMD EPYC, Intel Xeon).", "HSE06 single point, 4 runs (164 atoms): 360 to 808 s each on 16 vCPUs (AMD EPYC, Intel Xeon)."]}